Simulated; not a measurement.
{"formula": "AlSe", "space_group": "R3m", "property": "band gap under pressure", "method": {"name": "r²SCAN+rVV10, from cells of slightly less and more volume with the shape and atoms relaxed, at 0 K", "program": "dft", "known_error": "In our tests of r²SCAN on nine mostly stiff crystals without moments, the gap's dE/d ln V was on average 1.0 eV from the measured one and its dE/dP 7 meV per GPa, though a soft crystal's error per GPa can be many times that."}, "notes": ["Its molecules, chains or layers are only weakly bound to one another, so the modulus, and any slope per GPa, is rough.", "The remaining notes are on the crystal's structure and ground state.", "The gap in r²SCAN+rVV10 is typically 20 to 30% too narrow, by our tests."], "caution": "Some of these results are doubtful; see the notes after them.", "structure": {"cell": {"a": 3.747, "c": 24.663}, "sites": [["Al", "3a", 0, 0, 0], ["Al", "3a", 0, 0, 0.1045], ["Se", "3a", 0, 0, 0.2869], ["Se", "3a", 0, 0, 0.4843]], "relaxed_in": "r²SCAN+rVV10", "starting_structure": "a calculated one, made by putting other elements into a structure from the Materials Project or the Crystallography Open Database and relaxing it with the learned potential PET-OMat"}, "values": {"gap_slope_with_pressure_meV_per_GPa": -179, "gap_slope_with_log_volume_eV": 4.59, "least_direct_gap_slope_with_log_volume_eV": 0.16, "hydrostatic_bulk_modulus_GPa": 25.7}, "ground_state": {"method": "r²SCAN+rVV10", "program": "dft", "energy_above_hull_meV_per_atom": 11, "band_gap_eV": 1.48, "magnetic_order": "none"}, "notes_on_the_results": {"notes": ["With 2% less and more volume (steps of 0.02 in ln V), and the shape and atoms relaxed, the pressure changes by +0.58 and −0.44 GPa, which is a bulk modulus of 25.7 GPa. Each 1% of volume changes a by 0.15% and c by 0.70%.", "The r²SCAN+rVV10 gap changes by −95 meV when squeezed and by +88 meV when stretched, so dE/d ln V is 4.59 eV and dE/dP is −178.9 meV per GPa.", "The least direct gap changes by −4 meV when squeezed and by +2 meV when stretched, so its dE/d ln V is 0.16 eV and its dE/dP is −6.1 meV per GPa.", "A slope of under 1 eV in the volume is within the method's error, so even its sign is unsure.", "The remaining notes are on the crystal's structure and ground state.", "Only estimates put some other structures of this formula higher, so one may still be lower. They rest on stored DFT results in the DFT code's r²SCAN, shifted by a fit to the scale of the DFT code's r²SCAN+rVV10. Only the shift depends on structures that a learned potential relaxed."]}, "run_times": {"this_property": ["r²SCAN+rVV10 relaxation in a fixed cell, 7 runs (4 atoms, 400 k-points): from 10 s (1 step) to 23 s (4 steps) on 4 vCPUs (Intel Xeon), summing to 2.0 min.", "r²SCAN+rVV10 single point with band energies, 3 runs (4 atoms, 100 k-points, bands at 46 k-points): 7 to 14 s each on 4 vCPUs (Intel Xeon), summing to 28 s.", "Together these used 9.7 vCPU-minutes."]}}